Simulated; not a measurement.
{"material": "amorphous SiO₂/largely crystalline HfO₂ with an oxide layer of 75% Nb and 25% B", "family": "dipole layers between amorphous silica and largely crystalline hafnia", "design": {"dopant": "Nb", "codopant": "B", "share": 25}, "added_cations_1e14_per_cm2": {"B": 1.81, "Nb": 5.44}, "method": "Learned potentials made this structure. NEP89 quenched the two films, and PET-MAD relaxed them, and then, with every mass set to 25 u, melted the middle of the stack at 5000 K, held it at 3200 K for 4.5 ps, cooled it to 1400 K in 9 ps and then to 100 K, and relaxed it. r²SCAN at 500 eV (PAW, Γ point, dipole correction) then relaxed it for up to 12 steps, towards 0.12 eV/Å. Atoms tagged 0 stayed where the potentials put them, and those tagged 2 moved as one body. The undoped stacks' and crystalline oxides' values were calculated beforehand in the DFT code, with the same PAW files. A threshold shift is the vacuum step of a blank, which is the same stack with a layer of HfO₂, less this stack's.", "check_against_measurements": "This method missed its check: for six elements, differences between mean shifts were 0.32 V off, where 0.25 was allowed and predicting no change gives 0.44. That supports a large change's direction, and not its size. The other quantities are unchecked. No measured shift was compared for B. No measured shift was compared for Nb.", "limits": "There is no silicon channel, gate metal or fixed charge, and the layer was put at the interface by hand. The potentials have no explicit long-range electrostatics. PET-MAD's energies favour large dipoles more than r²SCAN's do, so it probably exaggerates differences between layers. The slab's free faces can set its gap. The melt's height is fixed by an assumed volume for each oxide, which the added thickness mostly repeats.", "note": "This is one small glass. Its step scatters from glass to glass by 0.6 to 1.2 V, depending on the layer, so only the mean of many is a prediction. A state's shares are as the DFT code divides it among the atoms, and another division would give other shares.", "zero_of_the_shifts": "The blank only adds HfO₂ to HfO₂, which should shift nothing, yet its vacuum step lies 0.26 ± 0.05 V from that of the stack with no layer, for an unknown cause. So the zero of these shifts is unsure by about that much, and those from the blank were mostly more negative than the measured ones. This layer's mean shift is negative from the blank and positive from the stack with no layer, so the calculation doesn't show which way it moves a threshold.", "threshold_shift_of_all_cells_V": {"mean": -0.247, "standard_error": 0.063, "cells": 122, "mean_from_the_stack_with_no_layer": 0.011}, "r2SCAN": {"vacuum_step_hafnia_less_silica_eV": -0.946, "slab_gap_eV": 3.442, "highest_filled_state_shares": {"O": 0.95, "Si": 0.0, "Hf": 0.05, "Nb": 0.0, "B": 0.0}, "lowest_empty_state_shares": {"O": 0.31, "Si": 0.01, "Hf": 0.02, "Nb": 0.66, "B": 0.0}, "threshold_shift_V": -0.157, "largest_force_left_eV_per_angstrom": 0.118, "dopants": {"B": {"effective_coordination_number": 2.98, "oxygen_bond_angstrom": 1.366, "share_of_its_oxygens_on_Si": 0.33, "share_of_its_oxygens_on_Hf": 0.17}, "Nb": {"effective_coordination_number": 4.4, "oxygen_bond_angstrom": 1.898, "share_of_its_oxygens_on_Si": 0.17, "share_of_its_oxygens_on_Hf": 0.54}}, "Si_O_Si_bridges": 45, "oxygens_on_one_Si": 6, "O_O_bonds": 0}, "structure_from_the_learned_potentials": {"cell_angstrom": [10.5, 10.5, 29.0], "elements": "O Si O Si O O Si Si O Si O Si O O O O Si O O O O Si Si O O O Si O O O O O Si O O O O Si O O O O Si O O Si Si Si O O O Si O O Si O O O O O O Si Si O O O O O Si Si Si Si O O O O O Hf O Hf O Hf O O O O Hf O O O Hf O O O Hf Hf O O O O O Hf O O O Hf O O O O O Hf Hf Hf Hf Hf Hf O O Hf O O O O Hf Hf O Hf O O Hf O Hf O O O O Hf Hf Hf O O O O O O Nb O O O O O B O Nb Nb O Nb O O O O Nb O O O O Nb O B", "tags": "11000111100000111010100001100110101010001001010000001100100111111111110012121112111122121221121111122122122212211212212221221212222211112212121111111111111111111111111111", "positions_angstrom": [[0.416, 7.567, 11.629], [7.034, 2.25, 10.941], [5.775, 4.204, 5.285], [0.482, 7.724, 5.928], [7.397, 4.171, 7.295], [2.683, 3.675, 9.804], [5.355, 0.008, 10.546], [4.467, 8.012, 11.459], [7.374, 3.518, 11.878], [7.151, 4.893, 5.848], [1.87, 5.605, 8.163], [2.647, 4.184, 8.174], [4.549, 8.046, 6.186], [10.038, 4.964, 7.159], [7.063, 2.615, 9.377], [6.928, 5.226, 10.077], [6.479, 6.627, 9.466], [0.224, 9.252, 5.384], [7.771, 7.598, 9.287], [6.677, 8.81, 7.299], [5.616, 1.49, 11.134], [1.114, 0.074, 5.836], [10.056, 5.0, 5.528], [2.691, 8.866, 8.089], [0.391, 0.531, 7.204], [1.79, 3.421, 12.788], [2.868, 3.344, 11.415], [0.072, 7.45, 7.503], [1.223, 1.496, 5.055], [10.159, 5.958, 9.654], [1.479, 9.826, 12.743], [8.544, 4.627, 5.024], [2.814, 9.365, 9.579], [0.797, 4.043, 5.048], [9.657, 9.752, 11.373], [3.434, 2.932, 5.339], [6.646, 10.026, 9.634], [5.918, 7.465, 6.817], [4.088, 4.281, 7.438], [10.306, 6.548, 5.046], [4.039, 7.056, 12.663], [8.363, 1.619, 7.389], [0.286, 5.98, 8.184], [0.222, 1.574, 11.922], [2.669, 10.062, 5.89], [7.328, 5.107, 11.648], [9.507, 0.617, 8.012], [7.537, 9.067, 8.644], [5.611, 6.534, 8.109], [2.092, 7.518, 5.876], [8.942, 9.605, 8.116], [4.738, 3.371, 6.242], [8.112, 1.2, 11.459], [9.824, 1.204, 9.483], [7.131, 2.637, 7.779], [1.788, 3.089, 7.301], [8.664, 5.996, 11.865], [5.706, 2.26, 7.012], [6.842, 6.506, 5.88], [6.21, 5.629, 12.676], [4.005, 10.469, 9.632], [9.606, 0.843, 11.042], [4.607, 5.55, 12.898], [5.6, 7.306, 10.6], [3.002, 1.749, 11.753], [3.167, 8.11, 10.53], [5.055, 9.488, 11.79], [1.358, 9.75, 10.144], [0.644, 9.15, 11.491], [10.15, 6.202, 11.247], [1.808, 2.898, 5.664], [3.081, 8.616, 6.524], [2.517, 0.689, 17.597], [2.027, 9.017, 23.972], [9.1, 5.365, 20.258], [5.527, 9.014, 23.968], [5.595, 7.927, 19.793], [0.239, 6.692, 19.909], [8.844, 4.619, 16.176], [3.778, 2.617, 23.534], [2.1, 0.367, 20.196], [3.987, 1.31, 19.666], [9.0, 2.678, 19.812], [1.292, 3.042, 19.334], [3.78, 4.087, 22.143], [7.279, 4.085, 22.152], [5.503, 4.221, 18.786], [2.036, 6.574, 23.917], [1.965, 5.518, 20.249], [0.277, 4.09, 22.156], [7.276, 2.612, 23.539], [0.178, 5.454, 18.168], [6.362, 10.074, 16.105], [9.026, 6.573, 23.924], [3.715, 7.097, 19.872], [0.246, 1.522, 19.839], [1.848, 8.041, 19.906], [5.514, 4.642, 16.766], [7.311, 5.348, 18.458], [2.031, 3.765, 23.964], [7.281, 1.36, 21.953], [5.675, 9.174, 17.997], [3.785, 6.615, 21.958], [0.269, 1.364, 21.958], [9.026, 7.954, 20.269], [5.53, 5.204, 22.44], [0.275, 9.335, 22.159], [7.28, 6.613, 21.962], [4.373, 5.389, 14.474], [3.776, 9.335, 22.152], [9.025, 3.764, 23.972], [8.954, 4.162, 18.41], [2.197, 4.417, 18.189], [3.778, 7.866, 23.545], [1.79, 9.433, 18.33], [0.277, 7.868, 23.552], [9.027, 5.205, 22.448], [0.381, 1.598, 14.577], [5.528, 1.321, 23.904], [7.277, 7.865, 23.548], [3.776, 1.36, 21.953], [8.928, 0.192, 20.377], [7.279, 9.332, 22.154], [5.528, 6.571, 23.918], [8.964, 9.356, 18.83], [0.276, 2.617, 23.542], [5.194, 7.626, 16.668], [5.528, 10.449, 22.435], [0.279, 6.616, 21.967], [9.025, 9.016, 23.976], [2.026, 10.452, 22.441], [5.524, 3.763, 23.965], [7.291, 6.813, 19.854], [1.621, 8.57, 16.428], [5.563, 0.136, 20.273], [8.085, 1.92, 15.378], [2.025, 1.325, 23.909], [9.025, 10.452, 22.442], [7.233, 1.539, 19.836], [2.03, 5.206, 22.442], [10.283, 4.099, 13.964], [9.023, 1.322, 23.915], [0.057, 0.086, 18.401], [5.611, 5.464, 20.378], [3.848, 5.617, 18.531], [3.998, 4.4, 11.934], [5.599, 6.094, 15.769], [5.205, 2.202, 15.751], [5.535, 2.677, 20.15], [7.494, 8.13, 18.183], [2.055, 5.826, 16.534], [10.039, 2.732, 17.229], [0.642, 4.199, 12.935], [2.918, 1.12, 14.666], [6.634, 1.304, 16.545], [3.379, 1.822, 16.397], [2.266, 3.262, 16.407], [9.738, 2.815, 15.42], [3.792, 3.004, 18.395], [7.48, 0.227, 18.261], [0.56, 5.046, 11.881], [7.09, 2.793, 18.072], [1.718, 1.183, 13.149], [10.49, 7.993, 18.198], [7.412, 6.27, 15.228], [4.984, 0.767, 17.867], [3.722, 8.833, 18.527], [0.698, 6.989, 16.605], [9.718, 6.716, 15.43], [8.654, 5.846, 15.59]]}, "structure_after_r2SCAN": {"cell_angstrom": [10.5, 10.5, 29.0], "elements": "O Si O Si O O Si Si O Si O Si O O O O Si O O O O Si Si O O O Si O O O O O Si O O O O Si O O O O Si O O Si Si Si O O O Si O O Si O O O O O O Si Si O O O O O Si Si Si Si O O O O O Hf O Hf O Hf O O O O Hf O O O Hf O O O Hf Hf O O O O O Hf O O O Hf O O O O O Hf Hf Hf Hf Hf Hf O O Hf O O O O Hf Hf O Hf O O Hf O Hf O O O O Hf Hf Hf O O O O O O Nb O O O O O B O Nb Nb O Nb O O O O Nb O O O O Nb O B", "tags": "11000111100000111010100001100110101010001001010000001100100111111111110012121112111122121221121111122122122212211212212221221212222211112212121111111111111111111111111111", "positions_angstrom": [[0.399, 7.576, 11.571], [7.078, 2.26, 10.963], [5.775, 4.204, 5.285], [0.482, 7.724, 5.928], [7.397, 4.171, 7.295], [2.736, 3.69, 9.766], [5.397, -0.052, 10.593], [4.421, 7.967, 11.495], [7.214, 3.553, 11.918], [7.151, 4.893, 5.848], [1.87, 5.605, 8.163], [2.647, 4.184, 8.174], [4.549, 8.046, 6.186], [10.038, 4.964, 7.159], [7.052, 2.611, 9.386], [6.968, 5.254, 10.095], [6.459, 6.63, 9.479], [0.224, 9.252, 5.384], [7.746, 7.606, 9.31], [6.677, 8.81, 7.299], [5.742, 1.391, 11.208], [1.114, 0.074, 5.836], [10.056, 5.0, 5.528], [2.691, 8.866, 8.089], [0.391, 0.531, 7.204], [2.019, 3.419, 12.706], [3.041, 3.351, 11.342], [0.072, 7.45, 7.503], [1.223, 1.496, 5.055], [10.167, 5.908, 9.651], [1.637, 9.746, 12.635], [8.544, 4.627, 5.024], [2.826, 9.356, 9.579], [0.797, 4.043, 5.048], [9.714, 9.823, 11.408], [3.434, 2.932, 5.339], [6.685, 10.009, 9.668], [5.918, 7.465, 6.817], [4.088, 4.281, 7.438], [10.306, 6.548, 5.046], [4.011, 6.988, 12.699], [8.363, 1.619, 7.389], [0.286, 5.98, 8.184], [0.461, 1.565, 11.828], [2.669, 10.062, 5.89], [7.367, 5.126, 11.663], [9.507, 0.617, 8.012], [7.537, 9.067, 8.644], [5.611, 6.534, 8.109], [2.092, 7.518, 5.876], [8.942, 9.605, 8.116], [4.738, 3.371, 6.242], [8.299, 1.397, 11.499], [9.857, 1.219, 9.46], [7.131, 2.637, 7.779], [1.788, 3.089, 7.301], [8.774, 5.874, 11.886], [5.706, 2.26, 7.012], [6.842, 6.506, 5.88], [6.302, 5.795, 12.686], [4.058, 10.415, 9.656], [9.741, 0.909, 11.038], [4.693, 5.52, 12.862], [5.506, 7.255, 10.58], [3.214, 1.753, 11.595], [3.117, 8.114, 10.575], [5.058, 9.423, 11.828], [1.347, 9.754, 10.07], [0.674, 9.148, 11.441], [10.232, 6.152, 11.244], [1.808, 2.898, 5.664], [3.081, 8.616, 6.524], [3.044, 0.286, 17.257], [2.617, 8.686, 23.813], [9.688, 5.039, 20.112], [6.117, 8.683, 23.809], [6.173, 7.607, 19.628], [0.832, 6.374, 19.756], [9.358, 4.369, 16.119], [4.368, 2.286, 23.375], [2.714, 0.048, 19.986], [4.601, 1.004, 19.526], [9.568, 2.335, 19.656], [1.84, 2.701, 19.15], [4.37, 3.756, 21.984], [7.87, 3.754, 21.993], [6.066, 3.897, 18.578], [2.626, 6.242, 23.757], [2.564, 5.181, 20.076], [0.867, 3.758, 21.996], [7.867, 2.281, 23.379], [0.741, 5.132, 18.023], [6.914, 9.712, 15.949], [9.617, 6.242, 23.764], [4.308, 6.731, 19.699], [0.825, 1.173, 19.682], [2.442, 7.705, 19.744], [6.134, 4.329, 16.523], [7.868, 4.987, 18.343], [2.621, 3.434, 23.805], [7.872, 1.029, 21.793], [6.251, 8.783, 17.8], [4.376, 6.284, 21.798], [0.86, 1.032, 21.798], [9.613, 7.622, 20.112], [6.12, 4.873, 22.281], [0.865, 9.004, 21.999], [7.87, 6.282, 21.802], [4.602, 5.149, 14.411], [4.366, 9.004, 21.992], [9.616, 3.433, 23.813], [9.533, 3.853, 18.3], [2.755, 4.091, 18.028], [4.369, 7.535, 23.385], [2.382, 9.071, 18.127], [0.867, 7.537, 23.392], [9.618, 4.874, 22.288], [0.803, 1.449, 14.465], [6.119, 0.99, 23.745], [7.868, 7.534, 23.389], [4.366, 1.029, 21.793], [9.51, -0.144, 20.213], [7.87, 9.001, 21.994], [6.119, 6.24, 23.758], [9.542, 9.02, 18.673], [0.866, 2.286, 23.383], [5.856, 7.214, 16.446], [6.118, 10.118, 22.276], [0.87, 6.284, 21.807], [9.616, 8.685, 23.817], [2.616, 10.121, 22.282], [6.115, 3.432, 23.805], [7.864, 6.48, 19.702], [2.162, 8.212, 16.235], [6.151, -0.175, 20.146], [8.509, 1.616, 15.238], [2.616, 0.994, 23.749], [9.616, 10.121, 22.282], [7.81, 1.198, 19.675], [2.621, 4.874, 22.283], [10.456, 3.905, 13.828], [9.614, 0.991, 23.756], [0.648, -0.265, 18.257], [6.15, 5.146, 20.202], [4.432, 5.266, 18.332], [4.201, 4.408, 11.795], [6.14, 5.732, 15.453], [5.674, 1.834, 15.608], [6.11, 2.377, 19.978], [8.082, 7.766, 18.027], [2.586, 5.506, 16.394], [10.515, 2.408, 17.088], [0.832, 4.129, 12.845], [3.337, 0.96, 14.384], [7.105, 0.946, 16.425], [3.827, 1.537, 16.166], [2.713, 2.964, 16.249], [10.097, 2.583, 15.318], [4.348, 2.647, 18.172], [8.048, -0.127, 18.104], [0.733, 5.066, 11.863], [7.618, 2.427, 17.906], [2.013, 1.084, 12.999], [11.072, 7.657, 18.037], [7.972, 5.857, 14.892], [5.541, 0.37, 17.764], [4.3, 8.404, 18.279], [1.22, 6.649, 16.433], [10.25, 6.406, 15.234], [9.19, 5.533, 15.386]]}, "run_times": ["melt and quench of 2 cells with the learned potential PET-MAD, 64 runs (170 atoms): 2,084 to 5,626 s each on 4 vCPUs (AMD EPYC, Intel Xeon).", "r²SCAN relaxation, 126 runs (170 atoms): 123 to 1,141 s each on 16 vCPUs (AMD EPYC, Intel Xeon).", "HSE06 single point, 4 runs (170 atoms): 560 to 1,243 s each on 16 vCPUs (Intel Xeon)."]}